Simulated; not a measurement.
{"formula": "TiTa2Fe8Al", "space_group": "P3m1", "property": "relaxed structure and formation energy", "method": {"name": "r²SCAN", "program": "dft", "known_error": "On magnetic metals in our tests, it missed measured formation enthalpies by 0.08 eV per atom and volumes by 2% on average. Its competing phases and elements may have used any of our builds. Put on one zero, their energies agreed within 0.13 meV per atom in nine of ten, but about one magnetic run in fifty ended in another state."}, "notes": ["A learned potential took the relaxation's first steps, and DFT finished it. No distortion of lower symmetry was looked for, except any that an order of spins or orbitals brings, so the crystal may be unstable against one.", "The values with spin–orbit coupling rest on a further run, with no atom moved and the spins started along c. All the others leave it out.", "The hull is built from a list of measured and predicted phases of these elements, in the same method. Most of those were relaxed by a learned potential and then loosely by DFT, which in a few left the potential's cell as it was.", "In our tests the cohesive energies of 22 transition metals missed by 0.4 eV per atom on average, and a compound carries its elements' errors in proportion.", "The states at the Fermi level are averaged over about 0.1 eV.", "A label such as Ta1 counts that element's sites, in the structure's order.", "Our list of phases has no other structure of this formula, so none was compared.", "r²SCAN puts the magnetic metals Cr, Fe and Co too low in energy beside many of their compounds, so one that has been made can seem unstable, most of all where that element is among its competing phases. In our tests, the formation energies of CoSb, Co₂P, Zr₂Co, HfCo₂, FeGe, FeSi and Cr₃Si lay about 0.1 to 0.2 eV per atom above measured ones, but those of Pt's alloys with Cr or Fe (CrPt₃, FePt, FePt₃ and Fe₃Pt) lay about as far below.", "r²SCAN can give a metal moments that are too large, or that the real one lacks, and can choose the wrong order."], "values": {"formation_energy_eV_per_atom": -0.136, "energy_above_hull_meV_per_atom": 38, "cohesive_energy_eV_per_atom": 5.26, "band_gap_eV": 0.0, "states_at_fermi_level_per_eV_per_atom": 0.64, "unenhanced_sommerfeld_coefficient_mJ_per_K2_per_mol_of_atoms": 1.51, "density_g_per_cm3": 9.32, "volume_Å3_per_atom": 13.12, "magnetic_order": "ferrimagnetic", "kind_of_order_is_decided_in_this_method": true, "net_moment_μB_per_formula_unit": 15.09, "formation_energy_with_spin_orbit_eV_per_atom": -0.138, "band_gap_with_spin_orbit_eV": 0.0, "states_at_fermi_level_with_spin_orbit_per_eV_per_atom": 0.64, "dimensions_of_bonding": 3, "is_polar": true, "nearest_neighbours_Å": {"Fe–Fe": 2.37, "Fe–Al": 2.78, "Ta–Fe": 2.78, "Ti–Fe": 2.79}, "neighbours": {"Ti": "12 Fe (3 at 2.79, 3 at 2.82 and 6 at 2.83 Å) and 4 Ta (3 at 2.95 and 1 at 2.99 Å)", "Ta1": "12 Fe (3 at 2.78, 3 at 2.82 and 6 at 2.84 Å), 3 Al at 2.93 Å and 1 Ti at 2.99 Å", "Ta2": "12 Fe (6 at 2.81 and 6 at 2.83 Å), 1 Al at 2.93 Å and 3 Ti at 2.95 Å", "Fe1": "6 Fe (3 at 2.41 and 3 at 2.42 Å), 3 Ta at 2.82 Å and 3 Al at 2.82 Å [icosahedron]", "Fe2": "6 Fe (3 at 2.40 and 3 at 2.42 Å), 3 Ti at 2.82 Å and 3 Ta at 2.83 Å [icosahedron]", "Fe3": "6 Fe at 2.37 to 2.45 Å, 1 Al at 2.78 Å, 3 Ta (1 at 2.83 and 2 at 2.84 Å) and 2 Ti at 2.83 Å [icosahedron]", "Fe4": "6 Fe at 2.39 to 2.43 Å, 3 Ta (1 at 2.78 and 2 at 2.81 Å), 1 Ti at 2.79 Å and 2 Al at 2.83 Å [icosahedron]", "Al": "12 Fe (3 at 2.78, 3 at 2.82 and 6 at 2.83 Å) and 4 Ta at 2.93 Å"}, "lowest_mixture_of_other_formulas": [{"formula": "Ta2Fe3Al", "space_group": "P6_3/mmc", "share_of_atoms": 0.5, "formation_energy_eV_per_atom": -0.24, "structure_is_from": "our own calculations"}, {"formula": "TiFe2", "space_group": "Fd-3m", "share_of_atoms": 0.25, "formation_energy_eV_per_atom": -0.218, "structure_is_by_analogy": true}, {"formula": "Fe", "share_of_atoms": 0.25}], "energy_above_that_mixture_meV_per_atom": 38}, "structure": {"cell": {"a": 4.82, "c": 7.826}, "sites": [["Ti", "1a", 0, 0, 0], ["Ta", "1a", 0, 0, 0.3818], ["Ta", "1b", "1/3", "2/3", 0.8737], ["Fe", "1c", "2/3", "1/3", 0.4403], ["Fe", "1c", "2/3", "1/3", 0.9417], ["Fe", "3d", 0.497, 0.503, 0.1899], ["Fe", "3d", 0.835, 0.165, 0.69], ["Al", "1b", "1/3", "2/3", 0.4998]], "relaxed_in": "r²SCAN", "before_relaxation": {"source": "a calculated one, made by putting other elements into a structure from the Materials Project or the Crystallography Open Database and relaxing it with the learned potential PET-OMat", "space_group": "P3m1", "cell": {"a": 4.747, "c": 7.802}, "sites": [["Ti", "1a", 0, 0, 0], ["Ta", "1a", 0, 0, 0.3719], ["Ta", "1b", "1/3", "2/3", 0.8632], ["Fe", "1c", "2/3", "1/3", 0.4331], ["Fe", "1c", "2/3", "1/3", 0.9384], ["Fe", "3d", 0.4963, 0.5037, 0.1838], ["Fe", "3d", 0.8355, 0.1645, 0.6835], ["Al", "1b", "1/3", "2/3", 0.4934]]}}, "notes_on_the_results": {"notes": ["The formation energy is relative to ω-Ti (lower in r²SCAN than its usual form), bcc Ta, ferromagnetic bcc Fe and fcc Al.", "The TiFe₂ in the mixture lies 7 meV per atom below a measured form, which is in space group P6_3/mmc (COD 1539904)."]}, "run_times": {"relaxation_and_ground_state": ["The learned potential PET-OMat, first guess at the structure, which DFT may not use (12 atoms): 16 s on 4 vCPUs (Intel Xeon).", "r²SCAN single point, 3 runs (12 atoms, spin-polarised): from 28 s (75 k-points) to 69 s (288 k-points, light settings) on 4 vCPUs (AMD EPYC), summing to 2.6 min.", "r²SCAN relaxation, 2 runs (12 atoms, 288 k-points, spin-polarised, 6 steps): 61 to 81 s each on 4 vCPUs.", "r²SCAN relaxation (24 atoms, 144 k-points, spin-polarised, 5 steps): 5 s on one H100 GPU.", "r²SCAN single point, 24 runs (light settings): from 15 s (12 atoms, 384 k-points, spin-polarised) to 6.3 min (24 atoms, 256 k-points, spin-polarised) on 4 vCPUs, summing to 23 min.", "r²SCAN single point, 5 runs (spin-polarised): from 17 s (12 atoms, 700 k-points) to 45 s (24 atoms, 400 k-points) on 16 vCPUs, summing to 2.7 min.", "r²SCAN single point with band energies (12 atoms, 800 k-points, bands at 190 k-points, spin-polarised): 3.0 min on 4 vCPUs (Intel Xeon 6975P-C).", "r²SCAN single point with density of states (12 atoms, 144 k-points, 1,152-point k-mesh for the density of states, spin-polarised): 31 s on 16 vCPUs (Intel Xeon).", "r²SCAN+SOC single point with density of states (12 atoms, 144 k-points, 1,152-point k-mesh for the density of states): 2.8 min on 16 vCPUs (AMD EPYC).", "Together these used 3.6 vCPU-hours and 5 s of an H100."]}}